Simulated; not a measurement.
{"formula": "CsMnRuCl6", "space_group": "P312", "property": "band gap", "method": {"name": "HSE06, without phonons or spin–orbit coupling", "program": "dft", "known_error": "In our tests on 44 magnetic insulators of 3d metals, HSE06 missed the measured gap, mostly an edge of absorption, by 0.7 eV on average, and was usually too wide."}, "notes": ["The least direct gap is taken within one spin.", "HSE06 can hold up moments and open a false gap in a compound that is really a metal, as many with one d electron or a mixed valence are.", "An atomic sphere holds only a third to three quarters of a 4d or 5d ion's spin.", "The remaining notes are on the crystal's structure and ground state.", "r²SCAN+U+rVV10 can choose the wrong magnetic order, or give one to a crystal that really has none."], "caution": "The crystal's structure or ground state is in some doubt; see the notes after the results.", "structure": {"cell": {"a": 6.33, "c": 7.801}, "sites": [["Cs", "1a", 0, 0, 0], ["Mn", "1d", "1/3", "2/3", 0.5], ["Ru", "1f", "2/3", "1/3", 0.5], ["Cl", "6l", 0.3739, 0.0189, 0.6777]], "relaxed_in": "r²SCAN+U+rVV10 (U = 1.7 eV on Mn)", "starting_structure": "a calculated one from the Alexandria database"}, "values": {"band_gap_eV": 2.0, "gap_type": "indirect", "valence_top_at": "L", "conduction_bottom_at": "M", "least_direct_gap_eV": 2.04, "least_direct_gap_at": "M", "sizes_of_the_largest_moments_within_atomic_spheres_μB": {"Mn": 4.48, "Ru": 0.75}}, "ground_state": {"method": "r²SCAN+U+rVV10", "program": "dft", "energy_above_hull_meV_per_atom": 54, "band_gap_eV": 0.54, "magnetic_order": "ferrimagnetic", "kind_of_order_is_decided_in_this_method": false}, "notes_on_the_results": {"notes": ["Both edges belong to the majority spin.", "The remaining notes are on the crystal's structure and ground state.", "The magnetic order is undecided, since the lowest states are too close to rank with confidence.", "A distortion to a lower symmetry strains the crystal by up to 0.3% and shifts atoms by up to 0.03 Å, which is averaged out in the structure that is given.", "The ground state leaves out spin–orbit coupling, which is strong on Ru, and can change or remove the moments, and with them the order and any gap."]}, "run_times": {"this_property": ["HSE06 single point with band energies (9 atoms, 24 k-points, bands at 3 k-points, spin-polarised): 46 s on 16 vCPUs (Intel Xeon)."]}}